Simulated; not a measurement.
{"formula": "LuPt2Si", "space_group": "Pnma", "property": "orbital make-up of the electronic states", "method": {"name": "r²SCAN, with Löwdin's projections of the states", "program": "our DFT code", "known_error": "In our tests on 61 crystals, our DFT code and VASP agreed within 0.05 eV on a centre and 1 point on a share nine times in ten, but another choice of orbitals often changes a share by 10 to 60% of itself, and typically moves a centre by 0.1 eV, or by 0.3 for an early metal's d and 0.7 for a metal's p."}, "notes": ["Our DFT code projects the states on free atoms' orbitals, made orthogonal by Löwdin's method, and our own script averages over energy, so counts and shares are approximate.", "A shell's centre is the mean energy of the middle 80% of its filled states, over all its element's atoms, and its marks are the means around their 10% and 90% points. Its count includes its share of the bonds, so a formally empty shell has one too.", "Energies are from the Fermi level, and states are counted down to −12 eV, or −17 for Lu 5d and Si 3p. A shell may have gaps between its marks, so its centre is a mean and needn't be a level. Weight in a distant band can pull a mark far out, and the centre too.", "Densities of states are of both spins, and are converged to about 5%, except beside narrow peaks and in dips. Those at the Fermi level are averaged over about 0.1 eV, so beside a steep edge they take in its tail.", "The rest of the states lies in shells that aren't named, such as most elements' outer s, or in no orbital, as between the atoms. Most metals' empty p shells aren't projected on, so their neighbours' counts and shares take in part of that weight.", "The d shell of Lu is wide enough to take in part of the neighbours' states, so its weight in the filled states and at the Fermi level can be too high.", "r²SCAN puts Lu's filled 4f levels too high, so their centre is too shallow.", "These states are calculated without spin–orbit coupling, which would split Lu 4f and Pt 5d."], "values": {"filled_shells": {"Lu 5d": {"electrons_per_atom": 2.2, "centre_eV": -3.48, "lower_mark_eV": -8.0, "upper_mark_eV": -0.5}, "Lu 4f": {"electrons_per_atom": 14.0, "centre_eV": -4.92, "lower_mark_eV": -5.1, "upper_mark_eV": -4.7}, "Pt 5d": {"electrons_per_atom": 9.0, "centre_eV": -4.02, "lower_mark_eV": -6.2, "upper_mark_eV": -2.0}, "Si 3p": {"electrons_per_atom": 2.9, "centre_eV": -4.63, "lower_mark_eV": -7.3, "upper_mark_eV": -1.0}}, "states_at_the_fermi_level_per_eV_per_atom": 0.34, "mean_states_per_eV_per_atom_in_ranges_from_the_fermi_level": {"−1.5 to 0 eV": 0.4, "−0.3 to 0 eV": 0.32, "0 to 0.3 eV": 0.34, "0 to 1.5 eV": 0.32}, "shares_at_the_fermi_level_percent": {"Lu 5d": 32, "Pt 5d": 24, "Si 3p": 18, "the rest": 26}, "states_at_the_fermi_level_per_eV_per_atom_of_its_element": {"Lu 5d": 0.43, "Lu 4f": 0.002, "Pt 5d": 0.16, "Si 3p": 0.25}}, "structure": {"cell": {"a": 7.169, "b": 6.93, "c": 5.421}, "sites": [["Lu", "4c", 0.0257, 0.25, 0.1352], ["Pt", "8d", 0.1833, 0.0503, 0.5912], ["Si", "4c", 0.3809, 0.25, 0.866]], "relaxed_in": "r²SCAN", "starting_structure": "a calculated one from the Materials Project"}, "ground_state": {"method": "r²SCAN", "program": "our DFT code", "energy_above_hull_meV_per_atom": 0, "magnetic_order": "none"}, "notes_on_the_results": {"notes": ["Within 1.5 eV of the Fermi level the density of states, per eV and atom and averaged over about 0.1 eV, is highest (0.57) at −1.45 eV. Within 1.5 eV of the Fermi level it is lowest (0.25) at +1.00 eV."]}, "run_times": {"this_property": ["Our DFT code, r²SCAN single point with density of states (16 atoms, 175 k-points, 1,080-point k-mesh for the density of states): 50 s on 16 vCPUs (AMD EPYC)."]}}